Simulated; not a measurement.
{"property": "adsorption energy", "adsorbate": "SiMe4", "adsorbate_name": "tetramethylsilane", "adsorbate_formula": "C4H12Si", "surface": "bare Pd(111)", "series": ["Adsorption of trimethylsilyl compounds, Me3SiX, on bare Pd(111), changing the group X", "Adsorption of the methylsilanes on bare Pd(111), changing the number of methyl groups", "Adsorption of the compounds SiX4 on bare Pd(111), changing the ligands", "Adsorption of SiMe4 on the close-packed faces of bare metals, changing the metal"], "definition": "The energy of the slab with one adsorbate, less those of the relaxed clean slab and the free adsorbate, so that a negative one means binding. It has no zero-point, thermal or spin–orbit term.", "method": "Plane-wave PAW DFT, with a dipole correction and Gaussian smearing of 0.2 eV, extrapolated to none. r²SCAN+rVV10 relaxed the slabs at a cutoff of 570 eV with a shifted 2×2 mesh, and their energies are single points with a shifted 3×3 mesh. rev-vdW-DF2 and vdW-DF2 each relaxed the lowest structure and its references again, with no search of its own (so a looser form may be lower in it) and with the slab scaled to its own lattice, at 510 eV (570 for vdW-DF2). The free adsorbate is in a box, at Γ with 0.01 eV of smearing, relaxed from a conformer that the learned potential OrbMol chose. The DFT code's cutoffs are the middle of a smooth edge, and its single points have its search for lower electronic states. The slab's runs have no spin, though r²SCAN+rVV10 would lower the clean one's free energy at this smearing by 0.43 eV by making it magnetic, which is probably an artefact.", "slab": "The slab was cut from the bulk crystal, with 4 atomic layers. The lowest 2 are held at the bulk's places. Its cell has 64 Pd, and one adsorbate on one side, which is 0.95 per nm².", "search": "The learned potential PET-MAD with D3 and another learned potential proposed poses from 240 starts and 48 further moves. DFT took a few steps in 10 trials, and went on to relax 4. The search was for the whole molecule, and didn't look for its reactions, whose products may lie much lower. Starts were put in contact, so a barrier may lie between the gas and a structure here.", "known_errors": "Against 16 measured energies of NH₃ and small organic molecules on Cu, Ag, Au and Pt, r²SCAN+rVV10 failed our check. It missed them by 0.22 eV on average (31% of their mean), always binding too strongly, and changes between like cases by 0.22 eV (42%). The other methods' errors in the energies were 11% in rev-vdW-DF2, 34% in vdW-DF2 and 55% in RPBE (4 cases). None of those adsorbates had Si. Against the RPA on its own structures, on Cu, Ru, Mo and TiN, r²SCAN+rVV10 bound molecules more strongly by 0.42 eV on average (44%, in 38 cases), and atoms and radicals by 0.45 eV (12%, in 17). rev-vdW-DF2 did so by 21% and 13%. In 70 random cases, two searches that were at least as thorough as this one differed by over 0.05 eV in five (by up to 1.2 eV, or about 50%), and in a sixth only one of them found a minimum with the molecule whole. So a lower structure is missed in a few per cent or more. In 25 cases, 1.3 to 2 times the area moved the energy by 0.02 eV on average (1%), and 0.19 at most. On ten metallic faces two more held layers moved CO's and O's energies by 0.06 eV on average (2%), and by 0.13 at most.", "adsorption_energy_eV": {"r²SCAN+rVV10": -0.74, "rev-vdW-DF2": -0.57, "vdW-DF2": -0.49}, "agreement": "The 3 functionals agree on the sign. They span 0.25 eV, or 34% of r²SCAN+rVV10's value.", "log10_of_the_desorption_rate_per_s": {"about": "Only an estimate, which takes the binding energy for the barrier. Its prefactor of 1e16 per second is assumed, and could be off by two or three powers of ten. Each 0.1 eV of error in the energy is about another, and r²SCAN+rVV10 mostly binds too strongly, so the true rate is probably higher, and may lie outside the range. A reaction may come first.", "150 °C": {"r²SCAN+rVV10": 7, "range_over_the_functionals": [7, 10]}, "300 °C": {"r²SCAN+rVV10": 9, "range_over_the_functionals": [9, 12]}}, "in_r²SCAN+rVV10": {"geometry": {"about": "A bond here is a distance within 0.4 Å of the sum of two covalent radii, or 0.3 Å with H, and a partial one within about 0.7 Å.", "binding": "Its H is near enough to the surface's Pd for a long or partial bond.", "bonds_to_the_surface": {"adsorbate H (which had bonds to 1 C) to surface Pd": {"ang": [2.13], "bond_index_ICOBI": [0.04]}}, "height_of_its_lowest_C_over_the_outermost_Pd_ang": 3.15, "its_most_changed_bonds_free_and_adsorbed_ang": {"C–H": [[1.092, 1.111], [1.093, 1.111], [1.092, 1.108], [1.092, 1.093]]}, "largest_move_in_the_slab_but_for_H_ang": {"Pd": 0.01}, "shortest_distance_to_its_periodic_images_ang": 6.1}, "parts_of_the_energy_eV": {"straining_the_slab": 0.0, "straining_the_adsorbate": 0.03, "between_its_periodic_images_without_the_slab": 0.0, "joining_the_two_in_those_shapes": -0.77}, "rVV10's_term_within_the_whole_eV": -0.44, "bader_charges_e": {"net_on_the_adsorbate's_atoms": 0.02, "at_its_closest_bonds_before_and_after": {"adsorbate H (which had bonds to 1 C)": [0.0, -0.01], "surface Pd": [-0.03, -0.02]}}, "dipole_of_the_free_adsorbate_debye": 0.0, "work_function_clean_and_covered_eV": [5.33, 4.78], "d_band_centre_of_the_clean_site_from_the_fermi_level_eV": {"Pd": -1.82}, "structure": {"about": "In Å, from the slab's nearest atom, with z along the outward normal.", "cell_ang": [[11.004, 0.0, 0.0], [-5.502, 9.529, 0.0], [0.0, 0.0, 28.0]], "adsorbate": ["Si 0.14 -1.71 3.85", "C 1.69 -2.63 3.34", "H 1.75 -2.67 2.23", "H 1.70 -3.66 3.70", "H 2.60 -2.13 3.69", "C -1.35 -2.60 3.16", "H -1.51 -3.58 3.62", "H -2.27 -2.02 3.25", "H -1.19 -2.80 2.08", "C 0.02 -1.62 5.72", "H -0.02 -2.63 6.16", "H -0.88 -1.09 6.03", "H 0.88 -1.11 6.15", "C 0.21 0.03 3.15", "H -0.74 0.56 3.23", "H 0.47 -0.03 2.07", "H 0.99 0.65 3.61"], "nearest_atoms_of_the_slab": ["Pd 0.00 0.00 0.00", "Pd -1.38 -2.40 0.00", "Pd 1.38 -2.40 0.00", "Pd 2.76 -0.01 -0.01", "Pd 0.00 -4.78 -0.01", "Pd 2.75 -4.78 0.00", "Pd -2.75 -4.78 -0.01", "Pd 4.13 -2.39 0.00", "Pd 1.38 2.38 -0.01", "Pd -4.13 -2.39 0.00", "Pd -1.38 2.38 0.00", "Pd -2.76 -0.01 -0.01"]}}, "as_the_other_functionals_relaxed_it": {"rev-vdW-DF2": {"lattice_longer_by_percent": 0.6, "distance_from_its_H_to_Pd_ang": 2.21}, "vdW-DF2": {"lattice_longer_by_percent": 5.1, "binding": "No atom of it is within bonding distance of the surface, and it has no ordinary hydrogen bond.", "distance_from_its_H_to_Pd_ang": 2.45}}, "orbital_levels_from_the_vacuum_eV": {"about": "An empty level within 1.2 eV of the vacuum is left out.", "r²SCAN+rVV10": {"free_adsorbate": {"highest_filled": -7.26}}}, "runs_below": "They are those on the slab with its adsorbate, and any that ran out of memory. The references' had like inputs, and are left out with their warnings. The first steps were stopped after six on purpose, which the DFT code can call a failure.", "run_times": ["relaxations with a learned potential, and not DFT (81 atoms): 9 s on one shared H100.", "search for poses with the learned potential PET-MAD-S 1.6.0 and D3 (81 atoms): 1,207 s on 16 vCPUs (AMD EPYC).", "r²SCAN+rVV10 first steps from several poses in the DFT code, 3 runs (81 atoms): 736 to 1,378 s each on 8 vCPUs (AMD EPYC, Intel Xeon).", "r²SCAN+rVV10 relaxation, 4 runs (81 atoms): 81 to 930 s each on 8 vCPUs (AMD EPYC, Intel Xeon).", "r²SCAN+rVV10 single point, 2 runs (81 atoms): 349 to 735 s each on 8 vCPUs (AMD EPYC).", "rev-vdW-DF2 relaxation (81 atoms): 212 s on 8 vCPUs (AMD EPYC).", "rev-vdW-DF2 single point (81 atoms): 136 s on 8 vCPUs (AMD EPYC).", "vdW-DF2 relaxation (81 atoms): 490 s on 8 vCPUs (Intel Xeon).", "vdW-DF2 single point (81 atoms): 61 s on 16 vCPUs (AMD EPYC)."]}